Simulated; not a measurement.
{"formula": "InOBr", "space_group": "Pmmn", "property": "Seebeck coefficient against doping and temperature", "of": {"carriers": "holes"}, "method": {"name": "Boltzmann equation at a constant relaxation time, on r²SCAN's bands with spin–orbit coupling and without rVV10", "program": "The DFT code and BoltzTraP2 26.3.1", "known_error": "In our only tests with gaps over 1 eV in r²SCAN, on three oxides and TiCoSb, whose gaps reach 2.2 eV, it fell short of all 14 measured coefficients, typically by a third. Our checks add no k-points between the lines that a note describes, so a value can occasionally be off by several times what they show, above all where many bands cross near an edge, as in a supercell."}, "notes": ["Each mass is that of one parabolic band with as many holes and the same conductivity or Seebeck coefficient.", "The values without an axis are for grains of all orientations side by side.", "While one sign of carrier conducts, the coefficient depends on how the relaxation time changes with energy, and not on its length. The second set of values has scattering in proportion to the density of states, which in doped crystals missed measurements by more, nearly always falling short, and sometimes had the wrong sign.", "Doping only moves the Fermi level in the static crystal's bands, which is crude at 10²¹ per cm³. Phonon drag and polarons are left out, and whether the crystal can be so doped or so heated isn't calculated.", "The remaining notes are on the crystal's structure and ground state.", "The gap in r²SCAN+rVV10 is typically 20 to 30% too narrow, by our tests."], "caution": "Some of these results are doubtful; see the notes after them.", "values": {"net_doping_per_cm3": [1e+18, 1e+19, 1e+20, 1e+21], "seebeck_coefficient_microvolt_per_K": {"300 K": [610, 414, 241, 124], "600 K": [756, 558, 364, 185], "900 K": [812, 613, 416, 224]}, "seebeck_coefficient_with_scattering_by_density_of_states_microvolt_per_K": {"300 K": [496, 300, 119, 22], "600 K": [633, 436, 243, 90], "900 K": [713, 515, 319, 142]}, "seebeck_coefficient_by_axis_microvolt_per_K": {"a": {"300 K": [597, 401, 225, 109], "600 K": [743, 545, 350, 176], "900 K": [803, 604, 407, 217]}, "b": {"300 K": [713, 518, 347, 168], "600 K": [809, 610, 412, 211], "900 K": [836, 637, 439, 239]}, "c": {"300 K": [572, 375, 194, 59], "600 K": [690, 492, 296, 120], "900 K": [770, 572, 375, 195]}}, "conductivity_over_relaxation_time_1e18_per_ohm_m_s": {"300 K": [0.024, 0.24, 2.2, 17], "600 K": [0.016, 0.16, 1.6, 14], "900 K": [0.013, 0.13, 1.2, 11]}, "conductivity_over_relaxation_time_by_axis_1e18_per_ohm_m_s": {"a": {"300 K": [0.052, 0.52, 4.8, 31], "600 K": [0.031, 0.31, 3.0, 25], "900 K": [0.023, 0.23, 2.3, 20]}, "b": {"300 K": [0.01, 0.1, 1.1, 16], "600 K": [0.013, 0.13, 1.4, 14], "900 K": [0.012, 0.12, 1.2, 12]}, "c": {"300 K": [0.0094, 0.093, 0.82, 3.9], "600 K": [0.004, 0.04, 0.38, 2.5], "900 K": [0.0024, 0.024, 0.23, 1.9]}}, "fermi_level_below_the_valence_band_top_eV": {"300 K": [-0.11, -0.05, 0.02, 0.11], "600 K": [-0.3, -0.18, -0.06, 0.07], "900 K": [-0.53, -0.35, -0.17, 0.02]}, "conductivity_mass_in_electron_masses": {"300 K": [1.2, 1.2, 1.3, 1.7], "600 K": [1.7, 1.7, 1.8, 2.0], "900 K": [2.2, 2.2, 2.3, 2.5]}, "seebeck_mass_in_electron_masses": {"300 K": [2.5, 2.5, 2.9, 4.7], "600 K": [3.8, 3.8, 3.9, 4.2], "900 K": [3.9, 3.9, 3.9, 3.9]}, "highest_power_factor_over_relaxation_time_1e10_W_per_m_K2_s": {"300 K": 26, "600 K": 48, "900 K": 58}, "doping_at_that_power_factor_per_cm3": {"300 K": 1e+21, "600 K": 1e+21, "900 K": 1e+21}, "seebeck_coefficient_at_that_power_factor_microvolt_per_K": {"300 K": 124, "600 K": 185, "900 K": 224}, "gap_of_these_bands_eV": 2.62}, "structure": {"origin_choice": 2, "cell": {"a": 3.632, "b": 4.054, "c": 8.655}, "sites": [["In", "2a", 0.25, 0.25, 0.1145], ["O", "2b", 0.25, 0.75, 0.0379], ["Br", "2b", 0.25, 0.75, 0.66]], "relaxed_in": "r²SCAN+rVV10", "starting_structure": "a calculated one from the Materials Project"}, "ground_state": {"method": "r²SCAN+rVV10", "program": "dft", "energy_above_hull_meV_per_atom": 0, "magnetic_order": "none"}, "notes_on_the_results": {"notes": ["The bands have a gap of 2.62 eV, against a gap of 2.73 eV without spin–orbit coupling.", "Within 0.3 eV of their top, the valence bands have maxima at the zone-boundary point k = (0, 0, 0.5) (one valley), at a point near k = (0.38, 0, 0.4) (2 valleys, 0.10 eV lower), at the zone-boundary point k = (0.5, 0, 0.5) (one valley, 0.14 eV lower) and at a point near k = (0.04, 0, 0) (2 valleys, 0.29 eV lower). Here k is in the reciprocal axes of the conventional cell. Valleys with a barrier of under 15 meV between them count as one. Where two bands cross, the interpolation can make the crossing look like a valley.", "The sums count the calculated bands' states within 1.2 eV of the band edges, with BoltzTraP2's limit on the Fermi function's argument (fd._FD_XMAX) set to 60. For the second set, our script finds the mean squared velocity at each energy in bins of 0.005 meV, on up to eight randomly shifted k-meshes.", "BoltzTraP2 interpolated the bands from 633 k-points that symmetry leaves distinct, and misses further points near the edges by about 1 meV. The crystal's lattice planes lie up to 8.7 Å apart, so each k-point near a band edge was put on a line of 12 across the zone, at right angles to those planes. As a check, the sums were repeated with lines of half as many, and with a Fourier series that is smoother from one line to the next, each time with other random shifts. That changes the given tables of Seebeck coefficients and conductivities by 1% or less, with a coefficient's size taken as at least 86 μV/K and at most 500.", "The highest power factor is sought among the dopings of 10¹⁷ to 10²¹ per cm³ that give the coefficient the carriers' own sign, and leave the Fermi level within 0.5 eV of the gap. At 300, 600 and 900 K it is still rising at one of those limits."]}, "run_times": {"this_property": ["r²SCAN single point, 2 runs (6 atoms): 4 s (80 k-points) and 9 s (294 k-points) on 4 vCPUs (AMD EPYC).", "r²SCAN single point with band energies, 2 runs (6 atoms, 80 k-points): 7 s (bands at 19 k-points) and 8 s (bands at 101 k-points) on 4 vCPUs (AMD EPYC).", "r²SCAN+SOC single point with band energies, 3 runs (6 atoms, 80 k-points): from 7 s (bands at 69 k-points) to 12 s (bands at 156 k-points) on 16 vCPUs (AMD EPYC), summing to 27 s.", "r²SCAN+SOC single point with band energies, 2 runs (6 atoms, 80 k-points, bands at 193 k-points): 72 to 97 s each on 4 vCPUs (Intel Xeon).", "BoltzTraP2, band interpolation and Boltzmann transport, 3 runs (6 atoms, 8 bands): from 11 s (398 irreducible k-points) to 18 s (633 irreducible k-points) on 4 vCPUs (AMD EPYC), summing to 40 s.", "BoltzTraP2, band interpolation and search for valleys (6 atoms, 8 bands, 253 irreducible k-points): 3 s on 4 vCPUs (Intel Xeon).", "Together these used 23 vCPU-minutes."]}}